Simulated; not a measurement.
{"step": "CH2CCH* → CH2CC* + H*", "face": "Cu(111)", "about": "Part of a network of reactions for the thermal atomic layer deposition of Cu on itself. The slab was cut from the crystal at rev-vdW-DF2's lattice (a = 3.608 Å), and is 6.2 Å thick, with its lowest 50% of atoms held. In rev-vdW-DF2's tests of this slab with Cl, CO and an adatom, a finer k-mesh than the energies' moved an energy of adsorption by up to 0.02 eV (1.4%), a wider cell (where the site was the same) by 0.03 eV (2.2%), and more held layers by 0.04 eV (3.0%), where the percentages are of those energies' mean size.", "method": "Plane-wave PAW DFT in our DFT code. rev-vdW-DF2 made the structures and vibrations, from starts that learned potentials proposed, and r²SCAN+rVV10, optB88-vdW and RPBE are single points on those structures. optB88-vdW is close kin to rev-vdW-DF2, so their agreement shows little, and RPBE has no dispersion, so it binds large fragments too weakly. A star marks what is adsorbed. Each fragment is alone in its cell on a clean face, where a film that grows is crowded and rough. Energies are electronic, with no zero-point energy unless they say so. The slab is Cu64, with its lowest 32 atoms held, in a cell of 0.90 nm² by 22.5 Å, with a dipole correction. Its k-mesh is 2×2 shifted for structures and 4×4 shifted for energies, which are extrapolated from a Gaussian smearing of 0.2 eV. Each energy had a search for lower electronic states. rev-vdW-DF2's also tested for a magnet, and the other methods have spin only where it found one. Wavenumbers are with the slab held still, so by the reduced mass the stretch of a bond to one of its atoms is too low, by up to about half where that atom is much the lighter. Reactants and products are each at their lowest found, and apart, from runs that aren't among those timed here. Atoms count as bonded within 1.22 times the sum of their covalent radii plus 0.1 Å, and hollows of different stacking aren't told apart.", "search": "The learned potential PET-MAD began 18 scans and 40 guesses with the bonds half made, and refined the lowest, which it also tried at 24 other places. Another learned potential climbed from 32 copies of the lowest tops. DFT tried 2 of the lowest paths, and a lower one may exist. Moves between sites and conformers are taken to be faster than the step. One calculator jumped between all these structures, which is the likely cause of any warning on its trajectory's energy.", "known_errors": ["Against 15 barriers of small molecules on Ru, Rh, Ir and NiAl, derived from measurements (three are those of functionals that match molecular beams, one of them RPBE), the mean absolute error was 0.41 eV (46% of the mean size) in rev-vdW-DF2, 0.50 (55%) in r²SCAN+rVV10, 0.35 (39%) in optB88-vdW and 0.16 (18%) in RPBE. On average rev-vdW-DF2 put the 7 from the gas 0.56 eV (77%) too low, the 5 splittings on the surface 0.29 eV (31%) too low and the 3 recombinations 0.28 eV (22%) too high. In rev-vdW-DF2, 29 differences between them of over 0.2 eV (0.87 on average) were 58% off, and 86% had the right sign. So rev-vdW-DF2 missed our pass mark (0.2 eV and 25%, with differences under 50% off and 85% right in sign). RPBE met it. Trends between faces are barely tested. No measured case had a halogen, a precursor or a large ligand, or was on Mo or a silicide.", "A random 162 steps were searched again on PET-MAD alone, about three times as hard and from another seed. In rev-vdW-DF2 its top was over 0.1 eV lower (about 14% of a typical barrier) in 24, and that much higher in 11. Only 10 of the lower ones were converged saddles that lead to the products, and those were at most 0.5 eV lower.", "As a test of the program alone, VASP made r²SCAN+rVV10 single points on the same structures for 1099 steps of smaller fragments without spin. Its barriers differed from our DFT code's by a mean 0.004 eV (0.6% of their mean size), and by at most 0.03."], "outcome": "The top is a saddle that was converged on DFT's forces, with a negative curvature along its mode. DFT relaxations from its two sides gave the structures before and after it. Those could stop at 0.05 eV/Å, so either may be a shelf and no true minimum.", "top_above_the_reactants_eV": {"rev-vdW-DF2": 1.43, "r²SCAN+rVV10": 1.41, "optB88-vdW": 1.48, "RPBE": 1.47, "range": "0.07 eV, 5% of their mean size (0.07 eV without RPBE)"}, "reaction_energy_eV": {"rev-vdW-DF2": 0.39, "r²SCAN+rVV10": 0.25, "optB88-vdW": 0.39, "RPBE": 0.42, "range": "0.17 eV, 47% of their mean size (0.14 eV without RPBE)", "signs": "agree"}, "rates": {"about": "By transition-state theory, at kT/h over the highest in free energy of the top and the two sides, with no tunnelling, diffusion or count of equivalent paths. Where two fragments meet, a constant is per site, and is to be multiplied by both coverages. The adsorbate's atoms vibrate harmonically on a rigid slab, with imaginary modes and those under 50 cm⁻¹ raised to that, which understates the entropy of what is loosely bound.", "°C": [200, 300, 400], "forward": {"rev-vdW-DF2_zero_point_change_to_the_top_eV": -0.17, "rev-vdW-DF2_prefactor_over_the_top_at_300_°C_per_s": "6.6e+12", "log10_rate_constant_per_s": {"rev-vdW-DF2": [-0.7, 1.7, 3.4], "r²SCAN+rVV10": [-0.5, 1.9, 3.6], "optB88-vdW": [-1.2, 1.3, 3.1], "RPBE": [-1.1, 1.4, 3.1], "range": [0.7, 0.6, 0.5], "range_without_RPBE": [0.7, 0.6, 0.5]}}, "backward": {"rev-vdW-DF2_zero_point_change_to_the_top_eV": -0.08, "rev-vdW-DF2_prefactor_over_the_top_at_300_°C_per_s": "2.3e+13", "log10_rate_constant_per_s": {"rev-vdW-DF2": [3.0, 4.9, 6.2], "r²SCAN+rVV10": [1.7, 3.9, 5.3], "optB88-vdW": [2.6, 4.6, 5.9], "RPBE": [2.8, 4.8, 6.1], "range": [1.3, 1.0, 0.9], "range_without_RPBE": [1.3, 1.0, 0.9]}}}, "in_rev-vdW-DF2": {"apart": {"CH2CCH*": "C to 3 Cu (×2); C to 1 Cu", "CH2CC*": "C to 3 Cu; C to 2 Cu; C to 1 Cu", "H*": "H to 3 Cu"}, "along_the_path": {"before": {"eV_against_the_top_on_the_structures_mesh": -1.43, "parting_C1–H2_Å": 1.1, "bonded": "C to 3 Cu (×2); C to 1 Cu"}, "top": {"eV_against_the_top_on_the_structures_mesh": 0.0, "parting_C1–H2_Å": 1.52, "bonded": "C to 3 Cu; H to 1 Cu; C to 2 Cu; C to 1 Cu"}, "after": {"eV_against_the_top_on_the_structures_mesh": -0.88, "parting_C1–H2_Å": 2.85, "bonded": "C to 3 Cu (×2); H to 3 Cu; C to 1 Cu"}}, "at_the_top": {"bonds_to_the_slab_Å": {"C1–Cu(s)": [1.96, 2.06, 2.16], "H2–Cu(s)": [1.7], "C3–Cu(s)": [2.3, 2.33], "C4–Cu(s)": [2.1]}, "own_bonds_Å": {"C1–C3": 1.29, "C3–C4": 1.4, "C4–H5": 1.09, "C4–H6": 1.09}, "bader_charge_e": -0.67, "bader_charges_e": {"C1": -0.34, "H2": -0.01, "C3": -0.37, "C4": -0.07, "H5": 0.06, "H6": 0.06}, "work_function_eV": {"clean": 5.02, "with_it": 4.7}, "d_band_centre_of_the_bonded_atoms_when_clean_eV": -2.44, "largest_move_of_a_slab_atom_Å": 0.17, "wavenumbers_cm-1": "1112i 87 185 197 264 300 341 389 478 567 815 1001 1004 1154 1391 1768 2991 3061", "structure_Å": "C1 0.00 0.00 1.40; H2 -0.22 -1.48 1.18; C3 1.11 0.53 1.80; C4 2.30 1.15 2.20; H5 2.21 2.11 2.73; H6 3.09 0.50 2.58; Cu(s) -1.31 -0.71 0.13; Cu(s) 1.39 -0.80 -0.04; Cu(s) -0.03 1.54 0.03; Cu(s) 2.64 1.52 0.16"}}, "run_times": ["a search for a fragment's poses with the learned potential PET-MAD (70 atoms): 470 s on 16 vCPUs (Intel Xeon).", "a search for a step's saddles with the learned potential PET-MAD (70 atoms): 1,036 s on 16 vCPUs (Intel Xeon).", "rev-vdW-DF2 search for a saddle and its ends in our DFT code, with the learned potential PET-MAD choosing the steps, 2 runs (70 atoms): 342 to 1,064 s each on 16 vCPUs (AMD EPYC, Intel Xeon).", "rev-vdW-DF2 relaxation of a slab in our DFT code (64 atoms): 33 s on 16 vCPUs (AMD EPYC).", "rev-vdW-DF2 single point on a slab in our DFT code, with a search for lower electronic states, 3 runs (64 to 70 atoms): 61 to 642 s each on 16 vCPUs (AMD EPYC, Intel Xeon).", "r²SCAN+rVV10 single point on a slab in our DFT code, with a search for lower electronic states, 2 runs (64 to 70 atoms): 156 to 261 s each on 16 vCPUs (AMD EPYC, Intel Xeon).", "optB88-vdW single point on a slab in our DFT code, with a search for lower electronic states, 2 runs (64 to 70 atoms): 51 to 52 s each on 16 vCPUs (AMD EPYC).", "RPBE single point on a slab in our DFT code, with a search for lower electronic states, 2 runs (64 to 70 atoms): 42 to 155 s each on 16 vCPUs (AMD EPYC, Intel Xeon).", "searches for saddles and their ends with a learned potential, and not DFT (70 atoms): 11 s on one shared H100.", "rev-vdW-DF2 force constants of an adsorbate by finite differences in our DFT code (70 atoms): 1,199 s on 16 vCPUs (Intel Xeon)."]}